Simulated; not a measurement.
{"formula": "YInTeO6", "space_group": "P-31c", "property": "Seebeck coefficient against doping and temperature", "of": {"carriers": "holes"}, "method": {"name": "Boltzmann equation at a constant relaxation time, on r²SCAN's bands with spin–orbit coupling", "program": "The DFT code and BoltzTraP2 26.3.1", "known_error": "In our only tests with gaps over 1 eV in r²SCAN, on three oxides and TiCoSb, whose gaps reach 2.2 eV, it fell short of all 14 measured coefficients, typically by a third. Our checks add no k-points between the lines that a note describes, so a value can occasionally be off by several times what they show, above all where many bands cross near an edge, as in a supercell."}, "notes": ["Each mass is that of one parabolic band with as many holes and the same conductivity or Seebeck coefficient.", "The values without an axis are for grains of all orientations side by side.", "While one sign of carrier conducts, the coefficient depends on how the relaxation time changes with energy, and not on its length. The second set of values has scattering in proportion to the density of states, which in doped crystals missed measurements by more, nearly always falling short, and sometimes had the wrong sign.", "Doping only moves the Fermi level in the static crystal's bands, which is crude at 10²¹ per cm³. Phonon drag and polarons are left out, and whether the crystal can be so doped or so heated isn't calculated.", "The remaining notes are on the crystal's structure and ground state.", "The gap in r²SCAN is typically 20 to 30% too narrow, by our tests."], "caution": "Some of these results are doubtful; see the notes after them.", "structure": {"cell": {"a": 5.349, "c": 9.566}, "sites": [["Y", "2b", 0, 0, 0], ["In", "2c", "1/3", "2/3", 0.25], ["Te", "2d", "2/3", "1/3", 0.25], ["O", "12i", 0.0329, 0.3704, 0.6363]], "relaxed_in": "r²SCAN", "starting_structure": "a calculated one from the Alexandria database"}, "values": {"net_doping_per_cm3": [1e+18, 1e+19, 1e+20, 1e+21], "seebeck_coefficient_microvolt_per_K": {"300 K": [818, 619, 421, 225], "600 K": [879, 680, 482, 284], "900 K": [913, 714, 516, 318]}, "seebeck_coefficient_with_scattering_by_density_of_states_microvolt_per_K": {"300 K": [764, 566, 369, 182], "600 K": [869, 670, 472, 278], "900 K": [926, 727, 529, 333]}, "seebeck_coefficient_by_axis_microvolt_per_K": {"a": {"300 K": [822, 624, 426, 228], "600 K": [887, 688, 490, 292], "900 K": [921, 723, 525, 326]}, "c": {"300 K": [813, 614, 416, null], "600 K": [null, null, null, null], "900 K": [null, null, null, null]}}, "conductivity_over_relaxation_time_1e18_per_ohm_m_s": {"300 K": [0.0036, 0.036, 0.36, 3.3], "600 K": [null, null, null, null], "900 K": [null, null, null, null]}, "conductivity_over_relaxation_time_by_axis_1e18_per_ohm_m_s": {"a": {"300 K": [0.0028, 0.028, 0.28, 2.6], "600 K": [0.0018, 0.018, 0.18, 1.8], "900 K": [0.0015, 0.015, 0.15, 1.5]}, "c": {"300 K": [0.0052, 0.052, 0.52, null], "600 K": [null, null, null, null], "900 K": [null, null, null, null]}}, "fermi_level_below_the_valence_band_top_eV": {"300 K": [-0.19, -0.13, -0.07, -0.01], "600 K": [-0.44, -0.32, -0.2, -0.07], "900 K": [-0.69, -0.52, -0.34, -0.16]}, "conductivity_mass_in_electron_masses": {"300 K": [7.8, 7.8, 7.9, 8.5], "600 K": [null, null, null, null], "900 K": [null, null, null, null]}, "seebeck_mass_in_electron_masses": {"300 K": [12, 12, 12, 12], "600 K": [9.9, 9.9, 9.9, 9.7], "900 K": [8.6, 8.6, 8.5, 8.4]}, "highest_power_factor_over_relaxation_time_1e10_W_per_m_K2_s": {"300 K": 17, "600 K": null, "900 K": null}, "doping_at_that_power_factor_per_cm3": {"300 K": 1e+21, "600 K": null, "900 K": null}, "seebeck_coefficient_at_that_power_factor_microvolt_per_K": {"300 K": 225, "600 K": null, "900 K": null}, "gap_of_these_bands_eV": 3.61}, "ground_state": {"method": "r²SCAN", "program": "dft", "energy_above_hull_meV_per_atom": 34, "magnetic_order": "none"}, "notes_on_the_results": {"notes": ["The holes are so heavy that they may hop rather than move in bands, which the calculation assumes.", "The bands have a gap of 3.61 eV, against a gap of 3.60 eV without spin–orbit coupling.", "Within 0.3 eV of their top, the valence bands have maxima at a point near k = (0.33, 0.33, 0.42) (2 valleys), at Γ (one valley, shared by 2 bands, 0.02 eV lower), at a point near k = (0.14, 0.14, 0.17) (6 valleys, 0.06 eV lower), at a point near k = (0.15, 0, 0) (one valley, 0.11 eV lower) and further off at other points. Here k is in the reciprocal axes of the conventional cell. Valleys with a barrier of under 15 meV between them count as one. Where two bands cross, the interpolation can make the crossing look like a valley.", "The sums count the calculated bands' states within 1.2 eV of the band edges, with BoltzTraP2's limit on the Fermi function's argument (fd._FD_XMAX) set to 60. For the second set, our script finds the mean squared velocity at each energy in bins of 0.005 meV, on up to eight randomly shifted k-meshes.", "BoltzTraP2 interpolated the bands from 159 k-points that symmetry leaves distinct, and misses further points near the edges by about 3 meV. The crystal's lattice planes lie up to 9.6 Å apart, so each k-point near a band edge was put on a line of 16 across the zone, at right angles to those planes. As a check, the sums were repeated with lines of half as many, and with a Fourier series that is smoother from one line to the next, each time with other random shifts. That changes the given tables of Seebeck coefficients and conductivities by 5% or less, with a coefficient's size taken as at least 86 μV/K and at most 500. Any that it changes by over 5%, or doesn't give, is null, as is an axis's coefficient wherever its conductivity is. So is any mass or power factor that rests on one, or itself changes by over 10%, or whose best doping isn't settled.", "The highest power factor is sought among the dopings of 10¹⁷ to 10²¹ per cm³ that give the coefficient the carriers' own sign, and leave the Fermi level within 0.5 eV of the gap. At 300 K it is still rising at one of those limits."]}, "run_times": {"this_property": ["r²SCAN+SOC single point with band energies, 3 runs (18 atoms, 48 k-points): from 7 s (bands at 6 k-points) to 43 s (bands at 52 k-points) on 16 vCPUs (Intel Xeon), summing to 69 s.", "r²SCAN+SOC single point with band energies (18 atoms, 48 k-points, bands at 115 k-points): 60 s on 16 vCPUs (Intel Xeon).", "BoltzTraP2, band interpolation and Boltzmann transport, 3 runs (18 atoms, 16 bands): from 21 s to 26 s (both of those: 159 irreducible k-points) on 4 vCPUs (Intel Xeon), summing to 69 s.", "BoltzTraP2, band interpolation and search for valleys (18 atoms, 16 bands, 50 irreducible k-points): 3 s on 4 vCPUs (AMD EPYC).", "Together these used 39 vCPU-minutes."]}}